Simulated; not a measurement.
{"formula": "Li6Zr6HCl18", "space_group": "P1", "property": "refractive index and optical absorption", "method": {"name": "r²SCAN by independent particles, moved to HSE06's gap, without excitons, local fields, phonons or spin–orbit coupling", "program": "dft", "known_error": "We have no test on magnets, and in our tests on 54 other crystals with direct gaps over 1.2 eV, it missed the refractive index measured below the gap by 3% on average."}, "notes": ["The onsets share the error of HSE06's gap. We have no test on such magnets, and in our tests on 44 magnetic insulators of 3d metals HSE06 missed the measured gap by 0.7 eV on average.", "Coordinates of k are in the reciprocal axes of the conventional cell.", "The remaining notes are on the crystal's structure and ground state.", "r²SCAN can choose the wrong magnetic order, or give one to a crystal that really has none."], "caution": "Some of these results are doubtful; see the notes after them.", "structure": {"cell": {"a": 8.899, "b": 9.686, "c": 9.702, "alpha": 110.86, "beta": 107.85, "gamma": 107.77}, "sites": [["Li", "1a", 0, 0, 0], ["Li", "1a", 0.0671, 0.5179, 0.693], ["Li", "1a", 0.2531, 0.372, 0.4439], ["Li", "1a", 0.3321, 0.8987, 0.1466], ["Li", "1a", 0.4472, 0.822, 0.5247], ["Li", "1a", 0.8816, 0.0698, 0.626], ["Zr", "1a", 0.4097, 0.3533, 0.8415], ["Zr", "1a", 0.504, 0.3111, 0.1606], ["Zr", "1a", 0.641, 0.6765, 0.2137], ["Zr", "1a", 0.688, 0.2208, 0.9347], ["Zr", "1a", 0.8284, 0.5843, 0.9829], ["Zr", "1a", 0.9142, 0.5366, 0.2982], ["H", "1a", 0.6702, 0.4378, 0.0778], ["Cl", "1a", 0.0349, 0.7494, 0.8838], ["Cl", "1a", 0.1045, 0.2546, 0.5785], ["Cl", "1a", 0.136, 0.7068, 0.2302], ["Cl", "1a", 0.1928, 0.1841, 0.9122], ["Cl", "1a", 0.2226, 0.635, 0.5644], ["Cl", "1a", 0.2945, 0.1443, 0.2615], ["Cl", "1a", 0.3541, 0.6056, 0.9695], ["Cl", "1a", 0.4063, 0.0852, 0.6575], ["Cl", "1a", 0.4552, 0.5494, 0.3347], ["Cl", "1a", 0.5064, 0.0332, 0.0178], ["Cl", "1a", 0.5617, 0.5028, 0.7143], ["Cl", "1a", 0.5986, 0.9395, 0.3773], ["Cl", "1a", 0.7314, 0.9541, 0.7703], ["Cl", "1a", 0.7666, 0.3929, 0.4319], ["Cl", "1a", 0.8192, 0.8592, 0.1245], ["Cl", "1a", 0.8765, 0.3454, 0.8122], ["Cl", "1a", 0.9206, 0.8065, 0.4879], ["Cl", "1a", 0.9765, 0.2883, 0.1739]], "relaxed_in": "r²SCAN", "starting_structure": "a calculated one from the Materials Project"}, "values": {"refractive_index_at_long_wavelengths": 2.23, "electronic_permittivity": 4.98, "refractive_index_at_589_nm": 2.09, "refractive_index_at_589_nm_by_polarisation": {"at 55° from c": 2.02, "at 28° from a": 2.06, "at 25° from b": 2.19}, "birefringence_at_long_wavelengths": 0.036, "birefringence_at_589_nm": 0.167, "abbe_number": null, "onset_of_direct_absorption_at_1_per_μm_eV": 1.06, "onset_above_band_gap_eV": 0.03, "onset_of_direct_absorption_at_10_per_μm_eV": 1.88, "direct_absorption_at_589_nm_per_μm": 0.24, "efficiency_of_an_ideal_solar_cell_0.5_μm_thick_by_direct_absorption_percent": 14.4}, "ground_state": {"method": "r²SCAN", "program": "dft", "energy_above_hull_meV_per_atom": 8, "magnetic_order": "ferromagnetic", "kind_of_order_is_decided_in_this_method": false}, "notes_on_the_results": {"notes": ["Every transition is moved up by 0.56 eV, which makes the least direct gap 1.06 eV, as in HSE06. The band gap in HSE06 is 1.02 eV, and without phonons nothing is absorbed between the two.", "The transition across r²SCAN's least direct gap, at a point near k = (0.33, −0.5, 0.1), is forbidden or nearly so: its Kane energy 2|p|²/m is under 0.01 eV. The first transition at that point whose mean Kane energy is 1 eV or more lies 2.02 eV higher.", "Some polarisation reaches 1 per μm at 1.06 eV, and at 1.14 eV all of them do, a spread of 0.08 eV. The first polarisation lies at 35° from c and the last at 20° from b, 85° apart.", "Up to 8 eV, the mean ε₂, smoothed, has 6 peaks, of which the lowest in energy and the most prominent are 1.1 at 1.2 eV, 1.8 at 1.9 eV, 9.2 at 3.1 eV and 5.9 at 4.9 eV.", "Light of 589 nm lies above the direct gap, so the index there is the real part of a complex one, which we haven't tested and which can change fast with the wavelength. The mean index rises by 0.0405 from 656 to 486 nm, for an Abbe number of 27.3, which doesn't count, since the crystal absorbs at or near those wavelengths.", "Sunlight (AM1.5G) offers 46.9 mA/cm² above the band gap of 1.02 eV, of which a film 500 nm thick on a mirror, with no reflection at its front, absorbs 21.9. With only the radiative loss of a perfect absorber with that gap, a film's efficiency would be 14.4%. That is as uncertain as the absorption near the edge.", "The shift exceeds the gap that it corrects, so the strength of the absorption near the edge is uncertain. Where that absorption is strong, the index is uncertain too, even at long wavelengths. In a magnet one shift for all transitions is crude, and those within an ion's own shell, which colour many such crystals, are missing.", "The remaining notes are on the crystal's structure and ground state.", "The crystal's relaxation began in space group R-3 with 31 atoms in the primitive cell, and didn't keep that symmetry.", "In r²SCAN, a gap as narrow as this crystal's is often half the real one, or less."]}, "run_times": {"this_property": ["HSE06 single point with band energies (31 atoms, 18 k-points, bands at 7 k-points, spin-polarised): 6.0 min on 32 vCPUs (AMD EPYC).", "r²SCAN single point with independent-particle optics, 2 runs (31 atoms, 80 k-points, spin-polarised): 3.7 min (1 k-point for the optics, 68 empty bands) and 87 min (154 empty bands) on 16 vCPUs (AMD EPYC).", "Together these used 27 vCPU-hours."]}}